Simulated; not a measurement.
{"formula": "BaFe2Nb4O14", "space_group": "P-1", "property": "Bader charges", "method": {"name": "r²SCAN+U (U = 2.5 eV on Fe), with Bader's analysis of the density", "program": "our DFT code", "known_error": "In our tests on over 100 crystals, our DFT code's and VASP's mean charges of an element differed by 0.01 e in the median, and by about 0.3 e at most, in perchlorates, where our DFT code's match a calculation with all the electrons."}, "notes": ["Sites are numbered by element in the order of the structure's list, and are given only where an element's atoms differ by 0.05 e or more.", "A Bader charge is not an oxidation state: in a salt it's usually smaller, and in an alloy it also counts how the atoms share the space.", "Our own script averages the atoms' charges, and gives any maximum of the density on a bond between two like atoms of a non-metal or metalloid to those atoms.", "The remaining notes are on the crystal's structure and ground state.", "In our tests on oxides, the gap in r²SCAN with a U missed measured ones by 0.5 eV on average, and was about as often too wide as too narrow.", "r²SCAN+U can choose the wrong magnetic order, or give one to a crystal that really has none."], "values": {"mean_charges_e": {"Ba": 1.7, "Fe": 2.01, "Nb": 2.73, "O": -1.19}, "charges_of_unlike_sites_e": {"O1": -1.16, "O2": -1.19, "O3": -1.14, "O4": -1.23, "O5": -1.21, "O6": -1.21, "O7": -1.19}, "mean_basin_volumes_Å3": {"Ba": 27.0, "Fe": 7.6, "Nb": 11.3, "O": 17.0}}, "structure": {"cell": {"a": 6.525, "b": 6.722, "c": 8.925, "alpha": 109.93, "beta": 99.2, "gamma": 98.13}, "sites": [["Ba", "1a", 0, 0, 0], ["Fe", "2i", 0.299, 0.6296, 0.7832], ["Nb", "2i", 0.2975, 0.5001, 0.3573], ["Nb", "2i", 0.4664, 0.1621, 0.7992], ["O", "2i", 0.0135, 0.426, 0.2684], ["O", "2i", 0.281, 0.9028, 0.7413], ["O", "2i", 0.3089, 0.367, 0.8428], ["O", "2i", 0.3316, 0.4614, 0.5575], ["O", "2i", 0.3266, 0.7986, 0.0197], ["O", "2i", 0.3701, 0.2891, 0.1903], ["O", "2i", 0.3814, 0.786, 0.3554]], "relaxed_in": "r²SCAN+U (U = 2.5 eV on Fe)", "starting_structure": "a calculated one from the Materials Project"}, "ground_state": {"method": "r²SCAN+U", "program": "our DFT code", "energy_above_hull_meV_per_atom": 147, "magnetic_order": "antiferromagnetic"}, "notes_on_the_results": {"notes": ["The basins leave out 9% of the cell, where the density is under 0.001 electrons per bohr³."]}, "run_times": {"this_property": ["Our DFT code, r²SCAN+U single point with Bader charges (42 atoms, 72 k-points, spin-polarised): 91 s on 16 vCPUs (AMD EPYC)."]}}